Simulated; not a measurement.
{"formula": "Co5IrPt6", "space_group": "Immm", "property": "magnetic ground state among collinear orders", "method": {"name": "r²SCAN", "program": "dft", "known_error": "On metals of V to Ni other than oxides and halides in our tests, it told rightly whether a magnet has a net moment or is an antiferromagnet in 82 of 96, made strong magnets' net moments 14% too large on average, and gave moments to 13 of 22 that have no magnetic order. Its competing phases and elements may have used any of our builds. Put on one zero, their energies agreed within 0.13 meV per atom in nine of ten, but about one magnetic run in fifty ended in another state."}, "notes": ["The moments are spins alone, and a site's is that within a sphere whose radius is about 0.4 of its atom's shortest bond.", "A label such as Co1 counts that element's sites, in the structure's order.", "The values with spin–orbit coupling rest on a further run, with no atom moved and the spins started along c. All the others leave it out.", "Moments that are too large can reverse the polarisation's sign, as they do in iron.", "r²SCAN puts the magnetic metals Cr, Fe and Co too low in energy beside many of their compounds, so one that has been made can seem unstable, most of all where that element is among its competing phases.", "In our tests r²SCAN made most magnetic metals' net moments too large, a few by over half. A weak moment can be several times too large, and even a large one may not be real.", "The magnetic orders were compared without spin–orbit coupling, which is strong on Ir, and can change which is lowest."], "caution": "Some of these results are doubtful; see the notes after them.", "structure": {"cell": {"a": 3.822, "b": 7.585, "c": 11.335}, "sites": [["Co", "2a", 0, 0, 0], ["Co", "4i", 0, 0, 0.3353], ["Co", "4j", 0.5, 0, 0.1666], ["Ir", "2d", 0.5, 0, 0.5], ["Pt", "4h", 0, 0.2571, 0.5], ["Pt", "8l", 0, 0.2446, 0.168]], "relaxed_in": "r²SCAN", "starting_structure": "a calculated one from the Alexandria database"}, "values": {"magnetic_order": "ferromagnetic", "kind_of_order_is_decided_in_this_method": true, "net_moment_μB_per_formula_unit": 13.4, "magnetisation_T": 0.95, "site_moments_μB": {"Co1": 2.2, "Co2": 2.22, "Co3": 2.23, "Ir": 0.73, "Pt1": 0.39, "Pt2": 0.37}, "spin_polarisation_at_fermi_level_percent": -41, "with_spin_orbit": {"sizes_of_spin_moments_μB": {"Co": 2.21, "Ir": 0.67, "Pt": 0.36}, "net_spin_moment_μB_per_formula_unit": 13.2}, "without_it_on_the_same_k_points": {"sizes_of_spin_moments_μB": {"Co": 2.22, "Ir": 0.74, "Pt": 0.37}, "net_spin_moment_μB_per_formula_unit": 13.42}, "list_of_orders": [{"order": "parallel spins", "energy_meV_per_magnetic_atom": 0}, {"order": "spins opposed in none of the Co1–Co3 pairs at 2.69 Å, none of the Co2–Co3 pairs at 2.70 Å, none of the Co2–Co2 pairs at 3.73 Å and half of the Co1–Ir pairs at 3.79 Å (0.6 μB on Ir)", "energy_meV_per_magnetic_atom": 21}, {"order": "spins opposed in none of the Co1–Co3 pairs at 2.69 Å, none of the Co2–Co3 pairs at 2.70 Å and all of the Co2–Co2 pairs at 3.73 Å (no moment on Ir)", "energy_meV_per_magnetic_atom": 37}]}, "ground_state": {"method": "r²SCAN", "program": "dft", "energy_above_hull_meV_per_atom": 30}, "notes_on_the_results": {"notes": ["By their coarse meshes of k-points, the list's energies can be several meV off.", "The polarisation is averaged over about 0.1 eV, and is negative since it favours the minority spin.", "This is the lowest state found from 24 collinear starts. The list's distances and energies, per Co, are from rougher runs with fewer k-points, on the structure relaxed from parallel spins. With the two compared states relaxed and with the full k-points, the best other state of short period (spins opposed in none of the Co1–Co3 pairs at 2.69 Å, none of Co2–Co3 at 2.70 Å and all of Co2–Co2 at 3.73 Å) lies 30 meV per Co higher. An order that turns over less often, as with two layers up and two down, or unevenly, as with one spin in four, lies closer to parallel spins, at +15.6 meV per Co with the full k-points, but isn't counted as the best other state. The list leaves out further states, from +41 up."]}}